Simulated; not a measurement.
{"formula": "Na3B5O9·H2O", "space_group": "Pca2_1", "property": "a calculation that gave no result", "of": {"calculation": "Bader's analysis"}, "method": {"name": "Bader's analysis, for the crystal as relaxed in r²SCAN", "program": "dft"}, "notes": ["The remaining notes are on the crystal's structure and ground state.", "The gap in r²SCAN is typically 20 to 30% too narrow, by our tests."], "structure": {"cell": {"a": 11.214, "b": 6.035, "c": 11.093}, "sites": [["Na", "4a", 0.0719, 0.0251, 0], ["Na", "4a", 0.1381, 0.4151, 0.4932], ["Na", "4a", 0.2435, 0.1502, 0.2502], ["H", "4a", 0.1824, 0.9053, 0.4262], ["H", "4a", 0.1814, 0.9157, 0.5682], ["B", "4a", 0.0405, 0.8288, 0.24], ["B", "4a", 0.0403, 0.7756, 0.7511], ["B", "4a", 0.0875, 0.4338, 0.8705], ["B", "4a", 0.1044, 0.5381, 0.0916], ["B", "4a", 0.2475, 0.6363, 0.2558], ["O", "4a", 0.0062, 0.6162, 0.8312], ["O", "4a", 0.0326, 0.7137, 0.1207], ["O", "4a", 0.0425, 0.0721, 0.2131], ["O", "4a", 0.0623, 0.2207, 0.8129], ["O", "4a", 0.0659, 0.3995, 0.0017], ["O", "4a", 0.1526, 0.7768, 0.2996], ["O", "4a", 0.1548, 0.7844, 0.7081], ["O", "4a", 0.203, 0.0026, 0.4964], ["O", "4a", 0.2094, 0.4976, 0.1502], ["O", "4a", 0.2112, 0.4957, 0.8522]], "relaxed_in": "r²SCAN", "starting_structure": "a calculated one from the Materials Project"}, "ground_state": {"method": "r²SCAN", "program": "dft", "energy_above_hull_meV_per_atom": 0, "magnetic_order": "none"}, "notes_on_the_results": {"notes": ["The DFT code has no result, since this run didn't finish."]}, "run_times": {"this_calculation": ["r²SCAN single point with Bader charges, stopped by an error, 3 runs (80 atoms, 54 k-points): 3.5 to 6.2 min each on 16 vCPUs (AMD EPYC), summing to 14 min."]}}